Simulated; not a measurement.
{"formula": "Fe5Cu", "space_group": "Cmmm", "property": "electric field gradients and quadrupole couplings", "method": {"name": "r²SCAN", "program": "dft", "known_error": "In our tests on 74 crystals, none a known magnet or with a U, 83 quadrupole couplings lay typically 10% from the measured ones, but small ones can be far off, and in four salts with nearly degenerate d orbitals Fe's Mössbauer splittings were mostly 1.6 to 3 times too large."}, "notes": ["The gradients are for atoms at rest. Vzz is the tensor's principal value of largest size. A coupling is the size of eQVzz/h, for the isotope's tabulated quadrupole moment Q (Stone, IAEA, INDC(NDS)-0833, 2021). A site's number counts its element's sites in the structure's order.", "The gradients are those of the magnetic state, whose order, uneven filling of the orbitals or slight distortion can give a site a gradient or an asymmetry that the structure's symmetry forbids. Where it makes a site's atoms differ, the largest is given. An NQR line leaves out the hyperfine field of that order, which would split it.", "The remaining notes are on the crystal's structure and ground state.", "r²SCAN puts the magnetic metals Cr, Fe and Co too low in energy beside many of their compounds, so one that has been made can seem unstable, most of all where that element is among its competing phases.", "r²SCAN can give a metal moments that are too large, or that the real one lacks, and can choose the wrong order."], "caution": "Some of these results are doubtful; see the notes after them.", "structure": {"cell": {"a": 4.02, "b": 11.987, "c": 2.929}, "sites": [["Fe", "2a", 0, 0, 0], ["Fe", "4i", 0, 0.3311, 0], ["Fe", "4j", 0, 0.1649, 0.5], ["Cu", "2c", 0.5, 0, 0.5]], "relaxed_in": "r²SCAN", "starting_structure": "a calculated one from the Alexandria database"}, "values": {"sites": {"Fe1": {"Vzz_1e21_V_per_m2": 5.4, "asymmetry": 0.37}, "Fe2": {"Vzz_1e21_V_per_m2": 3.07, "asymmetry": 0.61}, "Fe3": {"Vzz_1e21_V_per_m2": -1.61, "asymmetry": 0.39}, "Cu": {"Vzz_1e21_V_per_m2": 1.41, "asymmetry": 0.81, "Vzz_axis": "along c", "isotope": "63Cu", "quadrupole_coupling_size_MHz": 7.48, "highest_NQR_line_MHz": 4.13}}}, "ground_state": {"method": "r²SCAN", "program": "dft", "energy_above_hull_meV_per_atom": 77, "magnetic_order": "ferromagnetic"}, "notes_on_the_results": {"notes": ["By Löwdin's projections, Cu's d orbitals hold 9.68 electrons, and dxy + dx²−y² − (dxz + dyz)/2 − dz² is −0.01, with z along the axis of Vzz. These counts move charge from anions to cations, so they compare only between sites with like neighbours, and to about 0.03 electron. A positive imbalance makes Vzz more positive, but uneven p orbitals, which aren't counted, often outweigh it.", "At Fe1, Fe2 and Fe3, a coarser mesh of k-points may change the gradient by up to a quarter, or by 0.04 × 10²¹ V/m² where it is small.", "Where the asymmetry is near 1, Vzz's sign and axis say little."]}, "run_times": {"this_property": ["r²SCAN single point with electric field gradients, 2 runs (6 atoms, spin-polarised): 50 s (2,688 k-points) and 59 s (5,700 k-points) on 16 vCPUs (AMD EPYC).", "r²SCAN single point (6 atoms, 1,188 k-points, spin-polarised): 2.4 min on 4 vCPUs (Intel Xeon).", "Together these used 39 vCPU-minutes."]}}